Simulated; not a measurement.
{"formula": "NiRhO2", "space_group": "R-3m", "property": "magnetic moments under pressure", "method": {"name": "r²SCAN+U (U = 2.4 eV on Ni), from cells of slightly less and more volume with the shape and atoms relaxed, at 0 K", "program": "dft", "known_error": "In our tests of r²SCAN on three strongly magnetic metals, the net moment's fall with pressure was within 12% of the measured one in two of them, but three times too small in YFe₂, and in 29 crystals whose d ln m/d ln V was 1 or more, another meta-GGA found no magnetic order in half, and typically differed by a factor of two in the rest."}, "notes": ["The remaining notes are on the crystal's structure and ground state.", "r²SCAN+U can choose the wrong magnetic order, or give one to a crystal that really has none."], "caution": "The crystal's structure or ground state is in some doubt; see the notes after the results.", "structure": {"cell": {"a": 2.883, "c": 17.864}, "sites": [["Ni", "3a", 0, 0, 0], ["Rh", "3b", 0, 0, 0.5], ["O", "6c", 0, 0, 0.3935]], "relaxed_in": "r²SCAN+U (U = 2.4 eV on Ni)", "starting_structure": "a calculated one from the Alexandria database"}, "values": {"log_moment_slope_with_log_volume": 1.1, "hydrostatic_bulk_modulus_GPa": 155}, "ground_state": {"method": "r²SCAN+U", "program": "dft", "energy_above_hull_meV_per_atom": 135, "magnetic_order": "ferrimagnetic"}, "notes_on_the_results": {"notes": ["With 2% less and more volume (steps of 0.02 in ln V), and the shape and atoms relaxed, in the same magnetic order, the pressure changes by +3.28 and −2.93 GPa, which is a bulk modulus of 155 GPa. Each 1% of volume changes a by 0.47% and c by 0.06%.", "The integral of the spin density's size, which is 0.70 μB per atom, changes by −2.13% when squeezed and by +2.28% when stretched, so d ln m/d ln V is 1.10. The net moment changes by +0.005 and −0.013 μB per formula unit.", "The remaining notes are on the crystal's structure and ground state.", "The crystal comes out as a metal with its U, which suits insulators: a U favours moments, and an order of charges or orbitals that would open a gap can be missed.", "The ground state leaves out spin–orbit coupling, which is strong on Rh, and can change or remove the moments, and with them the order and any gap."]}, "run_times": {"this_property": ["r²SCAN+U relaxation in a fixed cell, 5 runs (4 atoms, 6,125 k-points, spin-polarised): from 13 s (1 step) to 24 s (3 steps) on 16 vCPUs (AMD EPYC), summing to 95 s."]}}